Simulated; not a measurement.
{"formula": "C18H14ClN3", "space_group": "P-1", "property": "band gap", "method": {"name": "HSE06, without phonons or spin–orbit coupling, but for the values that name the coupling", "program": "dft", "known_error": ""}, "notes": ["Coordinates of k are in the reciprocal axes of the conventional cell."], "values": {"band_gap_eV": 2.86, "gap_type": "indirect, but nearly direct", "valence_top_at": "zone-boundary point k = (0, 0.5, 0)", "conduction_bottom_at": "zone-boundary point k = (0, 0.5, −0.5)", "least_direct_gap_eV": 2.88, "least_direct_gap_at": "zone-boundary point k = (0, 0.5, −0.5)", "band_gap_with_spin_orbit_eV": 2.86}, "structure": {"cell": {"a": 9.293, "b": 9, "c": 9.41, "alpha": 90.49, "beta": 108.14, "gamma": 100.33}, "sites": [["C", "2i", 0.0065, 0.3109, 0.0829], ["C", "2i", 0.108, 0.8159, 0.8937], ["C", "2i", 0.1175, 0.9123, 0.23], ["C", "2i", 0.1419, 0.8584, 0.7658], ["C", "2i", 0.1501, 0.8896, 0.3817], ["C", "2i", 0.2273, 0.8939, 0.1633], ["C", "2i", 0.2337, 0.4142, 0.7907], ["C", "2i", 0.2573, 0.991, 0.803], ["C", "2i", 0.2893, 0.8488, 0.4593], ["C", "2i", 0.2945, 0.0276, 0.9549], ["C", "2i", 0.2953, 0.5219, 0.9109], ["C", "2i", 0.2926, 0.4252, 0.6702], ["C", "2i", 0.3899, 0.8303, 0.3808], ["C", "2i", 0.3981, 0.156, 0.0455], ["C", "2i", 0.4073, 0.2206, 0.1832], ["C", "2i", 0.4138, 0.6386, 0.9065], ["C", "2i", 0.4113, 0.5392, 0.6642], ["C", "2i", 0.4739, 0.6488, 0.7845], ["H", "2i", 0.0114, 0.9461, 0.1657], ["H", "2i", 0.0427, 0.6304, 1.0166], ["H", "2i", 0.0474, 0.3921, 0.1802], ["H", "2i", 0.0672, 0.9047, 0.4374], ["H", "2i", 0.1069, 0.272, 0.0689], ["H", "2i", 0.0872, 0.7976, 0.6576], ["H", "2i", 0.1425, 0.3205, 0.7903], ["H", "2i", 0.2537, 0.513, 1.0065], ["H", "2i", 0.3058, 0.0567, 0.7278], ["H", "2i", 0.3205, 0.8305, 0.5777], ["H", "2i", 0.3355, 0.1811, 0.251], ["H", "2i", 0.4523, 0.5448, 0.5684], ["H", "2i", 0.4994, 0.7968, 0.4364], ["H", "2i", 0.4652, 0.7894, 0.0985], ["N", "2i", 0.2016, 0.9196, 0.0094], ["N", "2i", 0.3602, 0.8517, 0.235], ["N", "2i", 0.494, 0.7579, 0.0076], ["Cl", "2i", 0.2127, 0.2879, 0.5194]], "relaxed_in": "r²SCAN+rVV10", "starting_structure": "a measured one from the Crystallography Open Database"}, "ground_state": {"method": "r²SCAN+rVV10", "program": "dft", "energy_above_hull_meV_per_atom": 230, "band_gap_eV": 2.16, "magnetic_order": "none"}, "notes_on_the_results": {"notes": ["Spin–orbit coupling doesn't change the gap in r²SCAN on this structure, and so is taken not to change HSE06's."]}, "run_times": {"this_property": ["HSE06 single point with band energies (72 atoms, 12 k-points, bands at 6 k-points): 25 s on 32 vCPUs (AMD EPYC).", "r²SCAN single point, 2 runs (72 atoms): 7 s (18 k-points) and 14 s (60 k-points) on 16 vCPUs.", "r²SCAN single point with band energies, 3 runs (72 atoms, 18 k-points): from 27 s (bands at 45 k-points) to 38 s (bands at 78 k-points) on 16 vCPUs (Intel Xeon), summing to 1.7 min.", "r²SCAN+SOC single point with band energies (72 atoms, 18 k-points, with a search for the band edges over many further k-points): 67 s on 16 vCPUs (AMD EPYC).", "Together these used 64 vCPU-minutes.", "Of these, the runs added for a study of the band edges with spin–orbit coupling (methods run: r²SCAN, r²SCAN+SOC) used 51 vCPU-minutes.", "A calculation may also rest on runs that weren't added for it."]}}